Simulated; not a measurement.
{"formula": "Ca2AlTaO6", "space_group": "C2/m", "property": "Bader charges", "method": {"name": "r²SCAN, with Bader's analysis of the density", "program": "our DFT code", "known_error": "In our tests on over 100 crystals, our DFT code's and VASP's mean charges of an element differed by 0.01 e in the median, and by about 0.3 e at most, in perchlorates, where our DFT code's match a calculation with all the electrons."}, "notes": ["A Bader charge is not an oxidation state: in a salt it's usually smaller, and in an alloy it also counts how the atoms share the space.", "Our own script averages the atoms' charges, and gives any maximum of the density on a bond between two like atoms of a non-metal or metalloid to those atoms.", "The values leave out spin–orbit coupling.", "The remaining notes are on the crystal's structure and ground state.", "In a wide-gap oxide of Ti, V, Nb, Ta, Mo or W, the gap in r²SCAN is typically 0 to 15% below the measured edge of absorption, by our tests."], "structure": {"cell": {"a": 9.302, "b": 5.403, "c": 5.409, "beta": 125.27}, "sites": [["Ca", "4i", 0.2512, 0, 0.7617], ["Al", "2a", 0, 0, 0], ["Ta", "2d", 0, 0.5, 0.5], ["O", "4i", 0.2455, 0, 0.3241], ["O", "8j", 0.042, 0.2453, 0.7973]], "relaxed_in": "r²SCAN", "starting_structure": "a calculated one from the Open Quantum Materials Database"}, "values": {"mean_charges_e": {"Ca": 1.61, "Al": 2.6, "Ta": 2.99, "O": -1.47}, "mean_basin_volumes_Å3": {"Ca": 11.4, "Al": 3.1, "Ta": 8.7, "O": 12.7}}, "ground_state": {"method": "r²SCAN", "program": "our DFT code", "energy_above_hull_meV_per_atom": 9, "magnetic_order": "none"}, "notes_on_the_results": {"notes": ["The remaining notes are on the crystal's structure and ground state.", "The crystal lies 9 meV per atom above another structure of this formula, one from OQMD in space group P2_1/c."]}, "run_times": {"this_property": ["Our DFT code, r²SCAN single point with Bader charges (10 atoms, 7×7×7 k-mesh): 16 s on 4 vCPUs (AMD EPYC)."]}}